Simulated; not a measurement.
{"material": "amorphous Al₇₇Hf₁₄La₉ oxide", "family": "amorphous high-κ oxides", "design": {"base": "Al", "second": "La", "second_percent": 9, "third": "Hf", "third_percent": 14, "fourth": null, "fourth_percent": 0, "nitrogen": 0}, "nominal_atomic_percent": {"Al": 29.96, "Hf": 5.45, "La": 3.5, "O": 61.09}, "method": "One cell of this glass, which learned potentials quenched from the melt and DFT then relaxed. One cell's values scatter about the glass's. Springs kept the hot anions from pairing. So fast a quench leaves more disorder than a real glass has, and the composition may really crystallise or unmix. VASP then calculated the cells in r²SCAN+rVV10 at one k-point, without spin. A cell counts as relaxed if no force is over 0.15 eV/Å. A learned potential proposes how the ions follow a strain or a field, and directions in which it slides are pinned. That can leave one cell's modulus a fifth too high. The moduli are Voigt's averages, an upper bound. Neighbours are counted within 1.32 times the cation's usual distance to its three nearest anions, and their means are over the cations. The mean bond length averages each kind of bond's median. The formation energy is from the elements' crystals and molecules, whose runs had their own cutoff and k-meshes, with no correction. The electrons' responses are plain r²SCAN's. The spectrum is of independent electrons on a finer mesh, with the empty bands raised by HSE06's shift. Tauc's line is fitted where α is 30,000 to 200,000 per cm, and no gap is given where it ends well below the cells' lowest transitions. The index is at 633 nm, from ε∞ in a finite field, with that spectrum's dispersion.", "check_against_measurements": {"summary": "Against measurements on dense films and bulk glasses of oxides and oxynitrides, this method's mean error, and its root-mean-square error in a change, were: density 1% low and 5% (45 cases); Young's modulus 18% low and 21% (29 cases); index 1% high and 3% (34 cases); dielectric constant κ 3% low and 37% (76 cases); Tauc gap 13% low and 23% (31 cases, and 1 with no value). Over amorphous materials of all sorts, they were 1% high and 2% for 50 bond lengths, and 1% high and 13% for 53 coordination numbers. No formation energy or thermal conductivity was compared.", "properties": {"density": {"bar": "met", "least_change_taken_as_resolved": "12%"}, "Young's modulus": {"bar": "missed, with an error in a change of 21% (23% among films), against a bar of 11% and 64% for predicting no change", "least_change_taken_as_resolved": "26%"}, "refractive index": {"bar": "missed, with an error in a change of 4.1% among films, against a bar of 3.5% and 19% for predicting no change", "least_change_taken_as_resolved": "7%"}, "dielectric constant κ": {"bar": "missed, with an error in a change of 37% (45% among films), against a bar of 15% and 90% for predicting no change", "least_change_taken_as_resolved": "57%"}, "Tauc gap": {"bar": "missed, with an error in a change of 23%, against a bar of 9% and 39% for predicting no change", "least_change_taken_as_resolved": "26%"}, "mean bond length": {"bar": "missed, with an error in a change of 2.7% among films, against a bar of 2% and 22% for predicting no change", "least_change_taken_as_resolved": "4%"}, "mean coordination number": {"bar": "missed, with an error in a change of 13% (15% among films), against a bar of 10% and 69% for predicting no change", "least_change_taken_as_resolved": "17%"}}}, "atoms_in_the_cell": {"Al": 31, "Hf": 6, "La": 3, "O": 63}, "density_g_per_cm3": 4.534, "youngs_modulus_gpa": 142.881, "mean_coordination": 4.95, "mean_bond_length_angstrom": 1.932, "formation_energy_ev_per_atom": -3.342, "static_dielectric_constant": 9.899, "refractive_index": 1.767, "tauc_gap_ev": 6.005, "bulk_modulus_gpa": 109.35, "shear_modulus_gpa": 55.716, "electronic_dielectric_constant": 3.067, "hse06_gap_between_levels_at_gamma_ev": 4.786, "failures": [], "structure_from_the_learned_potential": {"cubic_cell_side_angstrom": 10.697, "positions_angstrom": {"Al": [[2.039, 1.459, 7.5], [9.211, 8.7, 6.16], [6.114, 2.765, 2.91], [8.789, 4.623, 2.244], [7.405, 1.305, 7.036], [5.21, 10.337, 5.163], [10.458, 1.705, 2.241], [3.921, 2.518, 4.933], [6.678, 6.457, 0.542], [6.964, 5.829, 3.731], [6.038, 3.271, 0.072], [10.557, 1.417, 5.015], [9.927, 0.557, 7.924], [6.387, 10.533, 1.17], [4.191, 8.498, 0.115], [4.495, 8.526, 7.803], [5.323, 8.06, 2.899], [9.839, 6.04, 7.398], [0.015, 3.326, 9.059], [6.48, 7.047, 6.13], [2.23, 10.679, 4.633], [10.13, 5.987, 4.68], [9.291, 9.581, 1.03], [6.477, 3.907, 6.063], [2.035, 6.23, 7.888], [4.529, 2.615, 7.953], [4.975, 0.171, 9.033], [1.767, 5.109, 10.625], [0.974, 3.961, 6.182], [0.209, 9.406, 3.675], [8.54, 1.208, 10.259]], "Hf": [[9.446, 6.552, 10.094], [7.821, 10.674, 3.854], [4.925, 5.448, 8.982], [1.515, 3.964, 2.989], [1.689, 7.243, 1.957], [7.912, 8.962, 8.823]], "La": [[3.177, 2.003, 0.395], [3.176, 7.099, 5.138], [1.267, 8.986, 9.155]], "O": [[8.822, 5.916, 3.538], [5.587, 6.99, 4.55], [5.211, 4.211, 7.3], [10.152, 3.556, 2.228], [0.595, 6.374, 0.35], [8.473, 5.605, 0.851], [5.92, 9.465, 3.847], [0.776, 0.406, 3.579], [1.759, 8.962, 4.446], [8.032, 9.521, 2.272], [7.647, 2.972, 6.797], [8.573, 6.967, 8.23], [9.853, 0.638, 0.951], [9.844, 4.838, 8.886], [4.608, 3.382, 9.615], [1.318, 3.495, 10.237], [2.853, 7.718, 7.557], [3.4, 1.283, 8.74], [0.989, 2.961, 7.605], [10.073, 7.235, 5.889], [7.513, 2.435, 0.168], [0.484, 6.829, 8.35], [7.505, 8.425, 6.407], [9.455, 9.53, 4.638], [3.851, 0.725, 4.493], [5.04, 3.07, 1.543], [2.4, 5.193, 1.565], [0.938, 5.987, 3.694], [6.734, 0.452, 5.577], [6.361, 4.962, 10.295], [3.795, 9.411, 9.291], [5.347, 6.908, 7.5], [2.49, 8.362, 0.538], [4.323, 9.271, 6.194], [0.95, 0.385, 8.446], [6.35, 6.704, 2.257], [7.77, 10.285, 10.676], [7.597, 7.642, 10.372], [5.748, 1.345, 7.888], [1.54, 2.197, 2.023], [9.84, 8.679, 10.265], [5.27, 9.114, 1.365], [3.533, 7.541, 2.879], [7.199, 4.158, 2.924], [1.423, 0.744, 5.956], [2.87, 5.532, 9.27], [3.147, 3.738, 4.0], [4.982, 6.989, 10.38], [7.13, 5.468, 5.557], [10.153, 4.855, 6.083], [6.597, 1.08, 2.564], [5.204, 0.656, 0.027], [3.37, 2.457, 6.582], [9.275, 1.419, 3.639], [8.135, 0.389, 8.426], [9.446, 1.112, 6.333], [0.058, 8.619, 2.14], [9.775, 1.908, 9.222], [5.99, 9.411, 8.468], [0.681, 3.016, 4.728], [2.109, 5.306, 6.426], [9.766, 9.401, 7.664], [5.619, 2.995, 4.668]]}}, "structure_relaxed_by_dft": {"cubic_cell_side_angstrom": 10.687, "positions_angstrom": {"Al": [[2.043, 1.457, 7.493], [9.201, 8.691, 6.155], [6.107, 2.766, 2.907], [8.78, 4.611, 2.24], [7.41, 1.311, 7.035], [5.202, 10.338, 5.166], [10.46, 1.701, 2.242], [3.916, 2.531, 4.931], [6.665, 6.456, 0.543], [6.96, 5.826, 3.726], [6.047, 3.275, 0.069], [10.545, 1.411, 5.005], [9.926, 0.55, 7.913], [6.395, 10.512, 1.184], [4.184, 8.496, 0.114], [4.486, 8.518, 7.795], [5.315, 8.052, 2.904], [9.81, 6.014, 7.387], [0.007, 3.318, 9.053], [6.478, 7.047, 6.13], [2.23, 10.663, 4.63], [10.119, 5.975, 4.673], [9.28, 9.562, 1.03], [6.482, 3.907, 6.06], [2.038, 6.202, 7.874], [4.531, 2.618, 7.944], [4.97, 0.174, 9.028], [1.758, 5.113, 10.615], [0.973, 3.942, 6.171], [0.206, 9.393, 3.667], [8.536, 1.203, 10.255]], "Hf": [[9.425, 6.547, 10.084], [7.811, 10.666, 3.865], [4.922, 5.444, 8.98], [1.514, 3.971, 2.98], [1.685, 7.243, 1.954], [7.898, 8.955, 8.808]], "La": [[3.179, 2.006, 0.392], [3.176, 7.073, 5.127], [1.258, 8.947, 9.121]], "O": [[8.814, 5.907, 3.53], [5.581, 6.989, 4.551], [5.207, 4.211, 7.287], [10.151, 3.553, 2.23], [0.592, 6.383, 0.343], [8.463, 5.601, 0.855], [5.908, 9.457, 3.852], [0.775, 0.401, 3.574], [1.753, 8.943, 4.436], [8.007, 9.526, 2.265], [7.65, 2.982, 6.812], [8.559, 6.963, 8.215], [9.846, 0.629, 0.955], [9.813, 4.823, 8.877], [4.618, 3.39, 9.599], [1.3, 3.502, 10.236], [2.853, 7.692, 7.549], [3.402, 1.288, 8.733], [0.984, 2.951, 7.601], [10.043, 7.217, 5.884], [7.523, 2.444, 0.174], [0.482, 6.79, 8.326], [7.493, 8.436, 6.396], [9.444, 9.52, 4.63], [3.846, 0.737, 4.486], [5.04, 3.073, 1.535], [2.403, 5.203, 1.558], [0.938, 5.987, 3.688], [6.727, 0.461, 5.58], [6.367, 4.962, 10.283], [3.781, 9.398, 9.277], [5.344, 6.907, 7.495], [2.48, 8.379, 0.538], [4.301, 9.279, 6.194], [0.963, 0.367, 8.43], [6.342, 6.701, 2.257], [7.763, 10.273, 10.664], [7.585, 7.637, 10.359], [5.752, 1.348, 7.89], [1.551, 2.196, 2.022], [9.825, 8.665, 10.249], [5.267, 9.096, 1.369], [3.531, 7.533, 2.871], [7.19, 4.155, 2.917], [1.425, 0.748, 5.947], [2.867, 5.529, 9.27], [3.147, 3.756, 3.999], [4.97, 6.982, 10.378], [7.128, 5.471, 5.555], [10.145, 4.839, 6.072], [6.589, 1.081, 2.57], [5.208, 0.646, 0.036], [3.366, 2.456, 6.58], [9.264, 1.416, 3.632], [8.133, 0.384, 8.419], [9.434, 1.102, 6.322], [0.045, 8.613, 2.129], [9.783, 1.884, 9.222], [5.974, 9.406, 8.464], [0.681, 3.009, 4.711], [2.112, 5.279, 6.413], [9.764, 9.39, 7.654], [5.619, 2.999, 4.67]]}}, "run_times": ["melt and quench on the learned potential PET-MAD-S 1.6 (with VASP's single points, to correct its pressure), 6 runs (98 to 103 atoms): 2,824 to 9,657 s each on 4 vCPUs (AMD EPYC, Intel Xeon).", "r²SCAN+rVV10 relaxation in VASP, 6 runs (98 to 103 atoms): 341 to 886 s each on 16 vCPUs (AMD EPYC).", "r²SCAN response to a field in VASP, 4 runs (98 to 103 atoms): 774 to 2,911 s each on 16 vCPUs (AMD EPYC, Intel Xeon).", "r²SCAN+rVV10 force constants in VASP, 4 runs (98 to 103 atoms): 559 to 1,352 s each on 16 vCPUs (AMD EPYC).", "r²SCAN+rVV10 elastic constants in VASP, 6 runs (98 to 103 atoms): 927 to 2,532 s each on 16 vCPUs (AMD EPYC, Intel Xeon).", "HSE06 levels in VASP, 4 runs (98 to 103 atoms): 133 to 213 s each on 16 vCPUs (AMD EPYC, Intel Xeon).", "r²SCAN optical spectrum in VASP, 4 runs (98 to 103 atoms): 482 to 1,014 s each on 16 vCPUs (AMD EPYC, Intel Xeon)."]}